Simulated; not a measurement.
{"formula": "ScMg4Pd5", "space_group": "P4/mmm", "property": "orbital make-up of the electronic states", "method": {"name": "r²SCAN, with Löwdin's projections of the states", "program": "our DFT code", "known_error": "In our tests on 61 crystals, our DFT code and VASP agreed within 0.05 eV on a centre and 1 point on a share nine times in ten, but another choice of orbitals often changes a share by 10 to 60% of itself, and typically moves a centre by 0.1 eV, or by 0.3 for an early metal's d and 0.7 for a metal's p."}, "notes": ["Our DFT code projects the states on free atoms' orbitals, made orthogonal by Löwdin's method, and our own script averages over energy, so counts and shares are approximate.", "A shell's centre is the mean energy of the middle 80% of its filled states, over all its element's atoms, and its marks are the means around their 10% and 90% points. Its count includes its share of the bonds, so a formally empty shell has one too.", "Energies are from the Fermi level, and states are counted down to −12 eV, or −17 for Sc 3d. A shell may have gaps between its marks, so its centre is a mean and needn't be a level. Weight in a distant band can pull a mark far out, and the centre too.", "Densities of states are of both spins, and are converged to about 5%, except beside narrow peaks and in dips. Those at the Fermi level are averaged over about 0.1 eV, so beside a steep edge they take in its tail.", "The d shell of Sc is wide enough to take in part of the neighbours' states, so its weight in the filled states and at the Fermi level can be too high."], "caution": "Some of these results are doubtful; see the notes after them.", "structure": {"cell": {"a": 3.253, "c": 15.299}, "sites": [["Sc", "1a", 0, 0, 0], ["Mg", "2g", 0, 0, 0.2056], ["Mg", "2g", 0, 0, 0.4015], ["Pd", "1d", 0.5, 0.5, 0.5], ["Pd", "2h", 0.5, 0.5, 0.1029], ["Pd", "2h", 0.5, 0.5, 0.302]], "relaxed_in": "r²SCAN", "starting_structure": "a calculated one from the Alexandria database"}, "values": {"filled_shells": {"Sc 3d": {"electrons_per_atom": 1.8, "centre_eV": -2.65, "lower_mark_eV": -4.7, "upper_mark_eV": -0.4}, "Pd 4d": {"electrons_per_atom": 9.6, "centre_eV": -3.41, "lower_mark_eV": -4.6, "upper_mark_eV": -2.3}}, "states_at_the_fermi_level_per_eV_per_atom": 0.39, "mean_states_per_eV_per_atom_in_ranges_from_the_fermi_level": {"−1.5 to 0 eV": 0.28, "−0.3 to 0 eV": 0.3, "0 to 0.3 eV": 0.46, "0 to 1.5 eV": 0.47}, "shares_at_the_fermi_level_percent": {"Pd 4d": 24, "Sc 3d": 14, "the rest": 62}, "states_at_the_fermi_level_per_eV_per_atom_of_its_element": {"Sc 3d": 0.55, "Pd 4d": 0.19}}, "ground_state": {"method": "r²SCAN", "program": "our DFT code", "energy_above_hull_meV_per_atom": 5, "magnetic_order": "none"}, "notes_on_the_results": {"notes": ["Within 1.5 eV of the Fermi level the density of states, per eV and atom and averaged over about 0.1 eV, is highest (0.66) at +1.30 eV. Within 1.5 eV of the Fermi level it is lowest (0.23) at −1.25 eV.", "The rest of the states lies in shells that aren't named, such as most elements' outer s, or in no orbital, as between the atoms. At the Fermi level it is so large that the named shells are a poor description. Most metals' empty p shells aren't projected on, so their neighbours' counts and shares take in part of that weight."]}, "run_times": {"this_property": ["Our DFT code, r²SCAN single point with density of states (10 atoms, 363 k-points, 2,000-point k-mesh for the density of states): 14 s on 16 vCPUs (AMD EPYC)."]}}